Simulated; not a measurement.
{"formula": "Fe2AlO2(BO3)", "space_group": "Pbam", "property": "relaxed structure and formation energy", "method": {"name": "r²SCAN+U (U = 2.5 eV on Fe)", "program": "dft", "known_error": "On oxides and halides with a U in our tests, it missed measured formation enthalpies by 0.03 eV per atom and volumes by 1% on average. Its competing phases and elements may have used any of our builds. Put on one zero, their energies agreed within 0.13 meV per atom in nine of ten, but about one magnetic run in fifty ended in another state."}, "notes": ["A learned potential took the relaxation's first steps, and DFT finished it. No distortion of lower symmetry was looked for, except any that an order of spins or orbitals brings, so the crystal may be unstable against one.", "The hull is built from a list of measured and predicted phases of these elements, in the same method. Most of those were relaxed by a learned potential and then loosely by DFT, which in a few left the potential's cell as it was.", "The energies of the metals with a U, and of O₂, F₂ and Cl₂, each have a shift that is fitted to measured formation enthalpies.", "A label such as Fe1 counts that element's sites, in the structure's order.", "Our list of phases has no other structure of this formula, so none was compared.", "The relaxed crystal is itself among the listed phases, one from the Materials Project.", "In our tests on oxides, the gap in r²SCAN with a U missed measured ones by 0.5 eV on average, and was about as often too wide as too narrow.", "r²SCAN+U can choose the wrong magnetic order, or give one to a crystal that really has none."], "caution": "Some of these results are doubtful; see the notes after them.", "values": {"formation_energy_eV_per_atom": -2.362, "energy_above_hull_meV_per_atom": 1, "band_gap_eV": 2.19, "gap_is_direct": false, "least_direct_gap_eV": 2.4, "density_g_per_cm3": 4.48, "volume_Å3_per_atom": 9.46, "magnetic_order": "ferrimagnetic", "kind_of_order_is_decided_in_this_method": false, "net_moment_μB_per_formula_unit": 4.0, "dimensions_of_bonding": 3, "is_polar": false, "nearest_neighbours_Å": {"B–O": 1.37, "Al–O": 1.93, "Fe–O": 1.98}, "neighbours": {"Fe1": "6 O (2 at 2.03 and 4 at 2.23 Å) and 2 Fe at 2.93 Å [FeO₆ octahedron, angles 77 to 103°]", "Fe2": "6 O (2 at 2.00 and 4 at 2.21 Å), 2 Al at 2.85 Å and 2 Fe at 2.93 Å [FeO₆ octahedron, uneven bonds, angles 83 to 97°]", "Fe3": "6 O at 1.98 to 2.20 Å [FeO₆ octahedron, uneven bonds, angles 75 to 106°]", "Al": "6 O (4 at 1.93, 1 at 1.97 and 1 at 1.98 Å) [AlO₆ octahedron, angles 81 to 99°]", "B": "3 O (1 at 1.37 and 2 at 1.38 Å)", "O1": "2 Al at 1.93 Å and 2 Fe at 1.98 and 2.03 Å", "O2": "2 Al at 1.93 Å and 3 Fe (1 at 2.09 and 2 at 2.21 Å)", "O3": "1 B at 1.37 Å and 3 Fe (1 at 2.00 and 2 at 2.19 Å)", "O4 and O5": "1 B at 1.38 Å, 1 Al at 1.97 to 1.98 Å and 2 Fe at 2.20 to 2.23 Å"}, "shortest_distances_of_other_pairs_Å": {"Al–Al": 2.93}, "lowest_mixture_of_other_formulas": [{"formula": "FeAl2O4", "space_group": "I4_1/amd", "share_of_atoms": 0.389, "formation_energy_eV_per_atom": -2.86, "structure_is_from": "the Materials Project"}, {"formula": "Fe4B6O13", "space_group": "I-42m", "share_of_atoms": 0.301, "formation_energy_eV_per_atom": -2.291, "structure_is_by_analogy": true}, {"formula": "Fe3O2(BO3)", "space_group": "Pbam", "share_of_atoms": 0.294, "formation_energy_eV_per_atom": -1.913, "structure_is_from": "the Materials Project"}, {"formula": "Fe", "share_of_atoms": 0.016}], "energy_above_that_mixture_meV_per_atom": 1}, "structure": {"cell": {"a": 9.604, "b": 12.112, "c": 2.927}, "sites": [["Fe", "2a", 0, 0, 0], ["Fe", "2d", 0, 0.5, 0.5], ["Fe", "4g", 0.0094, 0.2714, 0], ["Al", "4h", 0.2411, 0.8851, 0.5], ["B", "4h", 0.2427, 0.1362, 0.5], ["O", "4g", 0.1146, 0.8591, 0], ["O", "4g", 0.1332, 0.4138, 0], ["O", "4h", 0.115, 0.6376, 0.5], ["O", "4h", 0.1684, 0.0383, 0.5], ["O", "4h", 0.1748, 0.2364, 0.5]], "relaxed_in": "r²SCAN+U (U = 2.5 eV on Fe)", "before_relaxation": {"source": "a calculated one from the Materials Project", "space_group": "Pbam", "cell": {"a": 9.669, "b": 12.278, "c": 2.965}, "sites": [["Fe", "2a", 0, 0, 0], ["Fe", "2d", 0, 0.5, 0.5], ["Fe", "4g", 0.0043, 0.2743, 0], ["Al", "4h", 0.2423, 0.8841, 0.5], ["B", "4h", 0.2372, 0.1366, 0.5], ["O", "4g", 0.1188, 0.8583, 0], ["O", "4g", 0.131, 0.4154, 0], ["O", "4h", 0.1201, 0.6372, 0.5], ["O", "4h", 0.1635, 0.0387, 0.5], ["O", "4h", 0.1688, 0.2364, 0.5]]}}, "notes_on_the_results": {"notes": ["Through its 6 O, Fe1 shares edges with 2 Fe and 4 Al, and corners with 2 Fe (Fe–O–Fe 110°) and 4 B. Through its 6 O, Fe2 shares edges with 6 Fe and 2 Al, and corners with 4 Al and 2 B. Through its 6 O, Fe3 shares edges with 4 Fe and 2 Al, and corners with 1 Fe (Fe–O–Fe 110°), 2 Al and 4 B. Through its 6 O, Al shares edges with 5 Fe and 2 Al, and corners with 4 Fe and 2 B. Through its 3 O, B shares corners with 7 Fe and 2 Al.", "The formation energy is relative to Fe's fitted energy, fcc Al, α-rhombohedral B and O₂'s fitted energy.", "The lowest calculated mixture of competing phases rests on the fitted energy of Fe, with which that metal's compounds are usually off by 0.1 eV for each of its atoms, and seldom by over 0.3. Alloys and other metal-rich compounds of Fe are left out in r²SCAN+U, and one of them might lower the mixture.", "The magnetic order is undecided, since the lowest states are too close to rank with confidence.", "In rougher runs, whose k-points may differ, another magnetic order lies only 2.2 meV per Fe above the one that is given, and has a gap in r²SCAN+U that is about 0.6 eV wider.", "Occupations of the d shells' natural orbitals, out of 1 for each spin, with U = 2.5 eV on Fe: Fe1, majority 1.00 × 4, 0.99 and minority 0.98, 0.14, 0.07, 0.04, 0.03; Fe2, majority 1.00 × 3, 0.99 × 2 and minority 0.98, 0.14, 0.08, 0.04, 0.03; Fe3, majority 1.00 × 4, 0.99 and minority 0.99, 0.14, 0.07, 0.04, 0.03.", "The electrons with a U may settle in several states, and this is the lowest that a search found in this cell.", "The band gap runs from the top of the valence bands at the zone-boundary point k = (0, 0, 0.5) in the minority spin to the bottom of the conduction bands at Γ in the other. The least direct gap within one spin lies at the zone-boundary point k = (0, 0, 0.5). Here k is in the reciprocal axes of the conventional cell."]}, "run_times": {"relaxation_and_ground_state": ["The learned potential PET-OMat, first guess at the structure, which DFT may not use (36 atoms): 16 s on 4 vCPUs (AMD EPYC).", "r²SCAN+U single point, 15 runs (36 atoms): from 14 s (28 k-points, light settings) to 54 s (28 k-points, spin-polarised) on 4 vCPUs (AMD EPYC), summing to 9.1 min.", "r²SCAN+U single point, 45 runs (spin-polarised): from 10 s (36 atoms, 28 k-points, light settings) to 40 s (36 atoms, 120 k-points) on 16 vCPUs, summing to 14 min.", "r²SCAN+U search for the lowest filling of the orbitals, 2 runs (36 atoms, 10 k-points, spin-polarised, light settings): 44 s to 13 min each on 4 vCPUs (AMD EPYC).", "r²SCAN+U relaxation, 3 runs (36 atoms, 28 k-points, spin-polarised): from 24 s to 31 s (both of those: 5 steps) on 16 vCPUs (AMD EPYC), summing to 83 s.", "r²SCAN+U single point with band energies, 2 runs (36 atoms, 120 k-points, spin-polarised): 40 s (bands at 22 k-points) and 50 s (bands at 64 k-points) on 16 vCPUs (AMD EPYC).", "Together these used 6.1 vCPU-hours."]}}